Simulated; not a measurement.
{"series": "The Si vacancy on Mo3Si (A15)", "what_changes": "the face", "about": "These values are gathered from the members' own records, and the series may have further members that aren't given here. A pair of members is compared in the methods that have both. The methods disagree on it if two put it in opposite orders, each by more than any stated margin, and it's otherwise too close to tell if one is within that margin. Signs are counted likewise. A percentage is null where the mean size is within the margin. Agreement between methods doesn't show that they're right.", "quantities": [{"quantity": "its migration barrier in the easiest direction, in eV", "methods_and_checks": ["Plane-wave DFT, on the structures of each member's meta-GGA, which began from a learned potential's search. PBEsol and RPBE are single points. A migration barrier is the highest saddle of the lowest route found on which the defect advances without end, over the lowest form that has the same atoms, which needn't lie on that route. The faces are bare and relaxed, and are ideal cuts unless a note says otherwise. A plane's energy here is the mean of an ideal cut's two sides, so a single face of another plane can be lower. This method missed its lab check. The main method differed from 11 measured barriers of a metal's own adatom, on faces of Al, Cu, Ir, Rh and W, by 22% on average (9 too high), and gave no value for 1 more. Our limit for passing is 20%. Vacancies, formation energies and compounds' faces are unchecked."], "members": [{"member": "(100)", "note": "Its cell has 128 sites.", "r²SCAN": 2.65, "PBEsol": 2.7, "RPBE": 2.49}, {"member": "(110)"}, {"member": "(111)"}, {"member": "(210)"}, {"member": "(211)", "note": "Its cell has 80 sites. In r²SCAN the Si adatom on (211) forms for under 0.15 eV, so in equilibrium this face wouldn't stay as it was cut.", "r²SCAN": 2.04, "PBEsol": 2.12, "RPBE": 1.9}]}, {"quantity": "its activation energy in the easiest direction, with its effective formation from the bulk at the exact composition, in eV", "methods_and_checks": ["Plane-wave DFT, on the structures of each member's meta-GGA, which began from a learned potential's search. PBEsol and RPBE are single points. A migration barrier is the highest saddle of the lowest route found on which the defect advances without end, over the lowest form that has the same atoms, which needn't lie on that route. The faces are bare and relaxed, and are ideal cuts unless a note says otherwise. A plane's energy here is the mean of an ideal cut's two sides, so a single face of another plane can be lower. This method missed its lab check. The main method differed from 11 measured barriers of a metal's own adatom, on faces of Al, Cu, Ir, Rh and W, by 22% on average (9 too high), and gave no value for 1 more. Our limit for passing is 20%. Vacancies, formation energies and compounds' faces are unchecked."], "members": [{"member": "(100)", "note": "Its cell has 128 sites.", "r²SCAN": 5.62, "PBEsol": 5.63, "RPBE": 5.23}, {"member": "(110)"}, {"member": "(111)"}, {"member": "(210)"}, {"member": "(211)", "note": "Its cell has 80 sites. In r²SCAN the Si adatom on (211) forms for under 0.15 eV, so in equilibrium this face wouldn't stay as it was cut.", "r²SCAN": 4.4, "PBEsol": 4.47, "RPBE": 4.09}]}]}